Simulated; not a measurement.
{"series": "added O, on bare Ru(10-10)", "what_changes": "the coverage", "about": "These values are gathered from the members' own records, and the series may have further members that aren't given here. A pair of members is compared in the methods that have both. The methods disagree on it if two put it in opposite orders, each by more than any stated margin, and it's otherwise too close to tell if one is within that margin. Signs are counted likewise. A percentage is null where the mean size is within the margin. Agreement between methods doesn't show that they're right.", "quantities": [{"quantity": "the mean energy of 1/2 O₂(g) → O(surface), in eV", "methods_and_checks": ["r²SCAN+rVV10, on the lowest structures that a search on learned potentials and DFT's relaxations found. A mean or a change counts from the starting surface. RPBE and rev-vdW-DF2 are single points on the r²SCAN+rVV10 structures and lattice, and of those only rev-vdW-DF2 has dispersion. The cell keeps the untreated lattice, so a modified layer can be strained. Energies have no zero-point, thermal or spin–orbit terms, and none is a barrier. Against measurements, r²SCAN+rVV10 overbound atoms on metals by a mean 12% of their bonds (28% for halogens), where RPBE erred by 5%, and its shifts of levels were off by 38%. Both missed our marks."], "members": [{"member": "1.1 per nm², or 1/8 for each (1×1) cell of the unreconstructed face", "note": "The added atoms lie on the surface, and break none of its back bonds. Its own record lists a doubt.", "r²SCAN+rVV10": -2.87, "RPBE": -2.38, "rev-vdW-DF2": -2.86}, {"member": "2.2 per nm², or 1/4 for each (1×1) cell of the unreconstructed face", "note": "The added atoms lie on the surface, and break none of its back bonds. Its own record lists a doubt.", "r²SCAN+rVV10": -2.92, "RPBE": -2.41, "rev-vdW-DF2": -2.89}, {"member": "4.4 per nm², or 1/2 for each (1×1) cell of the unreconstructed face", "note": "The added atoms lie on the surface, and break none of its back bonds. Its own record lists a doubt.", "r²SCAN+rVV10": -2.98, "RPBE": -2.43, "rev-vdW-DF2": -2.93}, {"member": "6.5 per nm², or 3/4 for each (1×1) cell of the unreconstructed face", "note": "The added atoms lie on the surface, and break none of its back bonds. Its own record lists a doubt.", "r²SCAN+rVV10": -2.86, "RPBE": -2.3, "rev-vdW-DF2": -2.81}, {"member": "8.7 per nm², or 1 for each (1×1) cell of the unreconstructed face", "note": "The added atoms lie on the surface, and break none of its back bonds. Its own record lists a doubt.", "r²SCAN+rVV10": -2.81, "RPBE": -2.26, "rev-vdW-DF2": -2.76}, {"member": "13.1 per nm², or 3/2 for each (1×1) cell of the unreconstructed face", "note": "The added atoms lie on the surface, and break none of its back bonds. Its own record lists a doubt.", "r²SCAN+rVV10": -2.44, "RPBE": -1.9, "rev-vdW-DF2": -2.39}, {"member": "17.4 per nm², or 2 for each (1×1) cell of the unreconstructed face", "note": "Back bonds broken in the cell: 20. Added atoms that lie beneath a neighbour: 4. Atoms other than H, N, O, S and halogens that lie over 1.2 Å from the starting places that they best match: 4 Ru (up to 2.9 Å; 2 lifted by over 1.5 Å, and at most 1.7). New bonds among the surface's own atoms: 2 Ru–Ru. Its own record lists a doubt.", "r²SCAN+rVV10": -2.15, "RPBE": -1.58, "rev-vdW-DF2": -2.09}, {"member": "26.2 per nm², or 3 for each (1×1) cell of the unreconstructed face", "note": "Back bonds broken in the cell: 44. Added atoms that lie beneath a neighbour: 12. Atoms other than H, N, O, S and halogens that lie over 1.2 Å from the starting places that they best match: 4 Ru (up to 3.7 Å; 4 lifted by over 1.5 Å, and at most 2.6). New bonds among the surface's own atoms: 2 Ru–Ru. Its own record lists a doubt.", "r²SCAN+rVV10": -1.88, "RPBE": -1.26, "rev-vdW-DF2": -1.79}], "agreement": {"margin": 0.03, "all methods": {"on_each_member's_sign": {"agree": 8, "disagree": 0}, "on_each_pair's_order": {"agree": 25, "disagree": 0, "too_close_to_tell": 3}}, "RPBE against r²SCAN+rVV10": {"on_each_member's_sign": {"agree": 8, "disagree": 0}, "on_each_pair's_order": {"agree": 25, "disagree": 0, "too_close_to_tell": 3}, "mean_difference": 0.549, "mean_absolute_difference_as_percent_of_the_mean_size": 21.0, "mean_absolute_difference_in_changes_between_members_as_percent_of_their_mean_size": 9.9}, "rev-vdW-DF2 against r²SCAN+rVV10": {"on_each_member's_sign": {"agree": 8, "disagree": 0}, "on_each_pair's_order": {"agree": 26, "disagree": 0, "too_close_to_tell": 2}, "mean_difference": 0.0487, "mean_absolute_difference_as_percent_of_the_mean_size": 1.9, "mean_absolute_difference_in_changes_between_members_as_percent_of_their_mean_size": 5.5}}}, {"quantity": "the change of the work function, in eV", "methods_and_checks": [{"for": ["1.1 per nm², or 1/8 for each (1×1) cell of the unreconstructed face", "2.2 per nm², or 1/4 for each (1×1) cell of the unreconstructed face", "4.4 per nm², or 1/2 for each (1×1) cell of the unreconstructed face", "6.5 per nm², or 3/4 for each (1×1) cell of the unreconstructed face", "8.7 per nm², or 1 for each (1×1) cell of the unreconstructed face", "13.1 per nm², or 3/2 for each (1×1) cell of the unreconstructed face"], "about": "r²SCAN+rVV10, on the lowest structures that a search on learned potentials and DFT's relaxations found. A mean or a change counts from the starting surface. RPBE and rev-vdW-DF2 are single points on the r²SCAN+rVV10 structures and lattice, and of those only rev-vdW-DF2 has dispersion. The cell keeps the untreated lattice, so a modified layer can be strained. Energies have no zero-point, thermal or spin–orbit terms, and none is a barrier. Against measurements, r²SCAN+rVV10 overbound atoms on metals by a mean 12% of their bonds (28% for halogens), where RPBE erred by 5%, and its shifts of levels were off by 38%. Both missed our marks."}, {"for": ["17.4 per nm², or 2 for each (1×1) cell of the unreconstructed face", "26.2 per nm², or 3 for each (1×1) cell of the unreconstructed face"], "about": "r²SCAN+rVV10, on the lowest structures that a search on learned potentials and DFT's relaxations found. A mean or a change counts from the starting surface. RPBE and rev-vdW-DF2 are single points on the r²SCAN+rVV10 structures and lattice, and of those only rev-vdW-DF2 has dispersion. The cell keeps the untreated lattice, so a modified layer can be strained. Energies have no zero-point, thermal or spin–orbit terms, and none is a barrier. Against measurements, r²SCAN+rVV10 overbound atoms on metals by a mean 12% of their bonds (28% for halogens), where RPBE erred by 5%, and its shifts of levels were off by 38%. Both missed our marks. A rebuilt layer's shift of levels depends on the structure that its search ended in, which all the methods share. In 76 such layers a second search moved it by a mean 22% (0.24 eV) in r²SCAN+rVV10, and by up to 2 eV, with a change of sign. It moved 78 plain overlayers' shifts by a mean 4%, and seven of those by 0.05 to 0.5 eV."}], "members": [{"member": "1.1 per nm², or 1/8 for each (1×1) cell of the unreconstructed face", "note": "Its own record lists a doubt.", "r²SCAN+rVV10": 0.13, "RPBE": 0.14, "rev-vdW-DF2": 0.14}, {"member": "2.2 per nm², or 1/4 for each (1×1) cell of the unreconstructed face", "note": "Its own record lists a doubt.", "r²SCAN+rVV10": 0.28, "RPBE": 0.29, "rev-vdW-DF2": 0.29}, {"member": "4.4 per nm², or 1/2 for each (1×1) cell of the unreconstructed face", "note": "Its own record lists a doubt.", "r²SCAN+rVV10": 0.56, "RPBE": 0.56, "rev-vdW-DF2": 0.55}, {"member": "6.5 per nm², or 3/4 for each (1×1) cell of the unreconstructed face", "note": "Its own record lists a doubt.", "r²SCAN+rVV10": 0.82, "RPBE": 0.8, "rev-vdW-DF2": 0.8}, {"member": "8.7 per nm², or 1 for each (1×1) cell of the unreconstructed face", "note": "Its own record lists a doubt.", "r²SCAN+rVV10": 1.33, "RPBE": 1.26, "rev-vdW-DF2": 1.23}, {"member": "13.1 per nm², or 3/2 for each (1×1) cell of the unreconstructed face", "note": "Its own record lists a doubt.", "r²SCAN+rVV10": 2.13, "RPBE": 1.99, "rev-vdW-DF2": 1.96}, {"member": "17.4 per nm², or 2 for each (1×1) cell of the unreconstructed face", "note": "Its own record lists a doubt.", "r²SCAN+rVV10": 1.23, "RPBE": 1.15, "rev-vdW-DF2": 1.12}, {"member": "26.2 per nm², or 3 for each (1×1) cell of the unreconstructed face", "note": "Its own record lists a doubt.", "r²SCAN+rVV10": 0.87, "RPBE": 0.81, "rev-vdW-DF2": 0.78}], "agreement": {"margin": 0.03, "all methods": {"on_each_member's_sign": {"agree": 8, "disagree": 0}, "on_each_pair's_order": {"agree": 27, "disagree": 0, "too_close_to_tell": 1}}, "RPBE against r²SCAN+rVV10": {"on_each_member's_sign": {"agree": 8, "disagree": 0}, "on_each_pair's_order": {"agree": 27, "disagree": 0, "too_close_to_tell": 1}, "mean_difference": -0.0437, "mean_absolute_difference_as_percent_of_the_mean_size": 5.3, "mean_absolute_difference_in_changes_between_members_as_percent_of_their_mean_size": 8.2}, "rev-vdW-DF2 against r²SCAN+rVV10": {"on_each_member's_sign": {"agree": 8, "disagree": 0}, "on_each_pair's_order": {"agree": 27, "disagree": 0, "too_close_to_tell": 1}, "mean_difference": -0.06, "mean_absolute_difference_as_percent_of_the_mean_size": 7.1, "mean_absolute_difference_in_changes_between_members_as_percent_of_their_mean_size": 10.3}}}, {"quantity": "the energy to take off Ru(g), in eV", "methods_and_checks": ["r²SCAN+rVV10. Each value is one local removal from the lowest structure that a search found, with ligands from within 5 Å. What stays behind was only relaxed, so a value is an upper bound, and can jump by several eV between members with the atom that was within reach and how well its hole heals. All the methods share those structures, so their agreement doesn't make such a jump a trend in etching. None has been checked against a measurement. RPBE and rev-vdW-DF2 are single points on the r²SCAN+rVV10 structures and lattice, and of those only rev-vdW-DF2 has dispersion. The cell keeps the untreated lattice, so a modified layer can be strained. Energies have no zero-point, thermal or spin–orbit terms, and none is a barrier."], "members": [{"member": "1.1 per nm², or 1/8 for each (1×1) cell of the unreconstructed face", "note": "Bonds cut: 8 Ru–Ru and 1 Ru–O. With the rest in its lowest known form it would be 7.86 eV in r²SCAN+rVV10, by a run with a doubt. Its own record lists a doubt.", "r²SCAN+rVV10": 7.98, "RPBE": 6.94, "rev-vdW-DF2": 8.3}, {"member": "2.2 per nm², or 1/4 for each (1×1) cell of the unreconstructed face", "note": "Bonds cut: 8 Ru–Ru and 1 Ru–O. Its own record lists a doubt.", "r²SCAN+rVV10": 7.89, "RPBE": 6.86, "rev-vdW-DF2": 8.23}, {"member": "4.4 per nm², or 1/2 for each (1×1) cell of the unreconstructed face", "note": "Bonds cut: 10 Ru–Ru and 1 Ru–O. Its own record lists a doubt.", "r²SCAN+rVV10": 7.79, "RPBE": 6.57, "rev-vdW-DF2": 8.12}, {"member": "6.5 per nm², or 3/4 for each (1×1) cell of the unreconstructed face", "note": "Bonds cut: 10 Ru–Ru and 1 Ru–O. Its own record lists a doubt.", "r²SCAN+rVV10": 7.98, "RPBE": 6.81, "rev-vdW-DF2": 8.36}, {"member": "8.7 per nm², or 1 for each (1×1) cell of the unreconstructed face", "note": "Bonds cut: 10 Ru–Ru and 1 Ru–O. Its own record lists a doubt.", "r²SCAN+rVV10": 8.01, "RPBE": 6.93, "rev-vdW-DF2": 8.41}, {"member": "13.1 per nm², or 3/2 for each (1×1) cell of the unreconstructed face", "note": "Bonds cut: 6 Ru–Ru and 2 Ru–O. Its own record lists a doubt.", "r²SCAN+rVV10": 7.49, "RPBE": 7.12, "rev-vdW-DF2": 8.15}, {"member": "17.4 per nm², or 2 for each (1×1) cell of the unreconstructed face", "note": "Bonds cut: 10 Ru–Ru and 1 Ru–O. Its own record lists a doubt.", "r²SCAN+rVV10": 8.15, "RPBE": 7.01, "rev-vdW-DF2": 8.53}, {"member": "26.2 per nm², or 3 for each (1×1) cell of the unreconstructed face", "note": "Bonds cut: 3 Ru–Ru and 6 Ru–O. Its own record lists a doubt.", "r²SCAN+rVV10": 7.46, "RPBE": 5.94, "rev-vdW-DF2": 7.55}], "agreement": {"margin": 0.03, "all methods": {"on_each_member's_sign": {"agree": 8, "disagree": 0}, "on_each_pair's_order": {"agree": 17, "disagree": 8, "too_close_to_tell": 3}}, "RPBE against r²SCAN+rVV10": {"on_each_member's_sign": {"agree": 8, "disagree": 0}, "on_each_pair's_order": {"agree": 17, "disagree": 7, "too_close_to_tell": 4}, "mean_difference": -1.07, "mean_absolute_difference_as_percent_of_the_mean_size": 13.7, "mean_absolute_difference_in_changes_between_members_as_percent_of_their_mean_size": 116.8}, "rev-vdW-DF2 against r²SCAN+rVV10": {"on_each_member's_sign": {"agree": 8, "disagree": 0}, "on_each_pair's_order": {"agree": 23, "disagree": 0, "too_close_to_tell": 5}, "mean_difference": 0.362, "mean_absolute_difference_as_percent_of_the_mean_size": 4.6, "mean_absolute_difference_in_changes_between_members_as_percent_of_their_mean_size": 56.6}}}, {"quantity": "the energy to take off RuO₃(g), in eV", "methods_and_checks": ["r²SCAN+rVV10. Each value is one local removal from the lowest structure that a search found, with ligands from within 5 Å. What stays behind was only relaxed, so a value is an upper bound, and can jump by several eV between members with the atom that was within reach and how well its hole heals. All the methods share those structures, so their agreement doesn't make such a jump a trend in etching. None has been checked against a measurement. RPBE and rev-vdW-DF2 are single points on the r²SCAN+rVV10 structures and lattice, and of those only rev-vdW-DF2 has dispersion. The cell keeps the untreated lattice, so a modified layer can be strained. Energies have no zero-point, thermal or spin–orbit terms, and none is a barrier."], "members": [{"member": "4.4 per nm², or 1/2 for each (1×1) cell of the unreconstructed face", "note": "Bonds cut: 7 Ru–Ru and 8 Ru–O. It had 1 of its 3 ligands, and took 2 from other atoms. Its own record lists a doubt.", "r²SCAN+rVV10": 9.48, "RPBE": 6.68, "rev-vdW-DF2": 8.66}, {"member": "6.5 per nm², or 3/4 for each (1×1) cell of the unreconstructed face", "note": "Bonds cut: 7 Ru–Ru and 7 Ru–O. It had 2 of its 3 ligands, and took 1 from other atoms. Its own record lists a doubt.", "r²SCAN+rVV10": 8.68, "RPBE": 5.89, "rev-vdW-DF2": 7.89}, {"member": "8.7 per nm², or 1 for each (1×1) cell of the unreconstructed face", "note": "Bonds cut: 7 Ru–Ru and 7 Ru–O. It had 2 of its 3 ligands, and took 1 from other atoms. Its own record lists a doubt.", "r²SCAN+rVV10": 8.59, "RPBE": 5.79, "rev-vdW-DF2": 7.79}, {"member": "13.1 per nm², or 3/2 for each (1×1) cell of the unreconstructed face", "note": "Bonds cut: 6 Ru–Ru and 5 Ru–O. It had 2 of its 3 ligands, and took 1 from other atoms. Its own record lists a doubt.", "r²SCAN+rVV10": 6.27, "RPBE": 3.66, "rev-vdW-DF2": 5.63}, {"member": "17.4 per nm², or 2 for each (1×1) cell of the unreconstructed face", "note": "Bonds cut: 3 Ru–Ru and 5 Ru–O. It had 3 of its 3 ligands already. Its own record lists a doubt.", "r²SCAN+rVV10": 5.81, "RPBE": 3.14, "rev-vdW-DF2": 5.1}, {"member": "26.2 per nm², or 3 for each (1×1) cell of the unreconstructed face", "note": "Bonds cut: 1 Ru–Ru and 7 Ru–O. It had 3 of its 3 ligands already. Its own record lists a doubt.", "r²SCAN+rVV10": 6.32, "RPBE": 3.8, "rev-vdW-DF2": 6.11}], "agreement": {"margin": 0.03, "all methods": {"on_each_member's_sign": {"agree": 6, "disagree": 0}, "on_each_pair's_order": {"agree": 15, "disagree": 0}}, "RPBE against r²SCAN+rVV10": {"on_each_member's_sign": {"agree": 6, "disagree": 0}, "on_each_pair's_order": {"agree": 15, "disagree": 0}, "mean_difference": -2.7, "mean_absolute_difference_as_percent_of_the_mean_size": 35.9, "mean_absolute_difference_in_changes_between_members_as_percent_of_their_mean_size": 7.5}, "rev-vdW-DF2 against r²SCAN+rVV10": {"on_each_member's_sign": {"agree": 6, "disagree": 0}, "on_each_pair's_order": {"agree": 15, "disagree": 0}, "mean_difference": -0.662, "mean_absolute_difference_as_percent_of_the_mean_size": 8.8, "mean_absolute_difference_in_changes_between_members_as_percent_of_their_mean_size": 13.0}}}, {"quantity": "the energy to take off RuO₄(g), in eV", "methods_and_checks": ["r²SCAN+rVV10. Each value is one local removal from the lowest structure that a search found, with ligands from within 5 Å. What stays behind was only relaxed, so a value is an upper bound, and can jump by several eV between members with the atom that was within reach and how well its hole heals. All the methods share those structures, so their agreement doesn't make such a jump a trend in etching. None has been checked against a measurement. RPBE and rev-vdW-DF2 are single points on the r²SCAN+rVV10 structures and lattice, and of those only rev-vdW-DF2 has dispersion. The cell keeps the untreated lattice, so a modified layer can be strained. Energies have no zero-point, thermal or spin–orbit terms, and none is a barrier."], "members": [{"member": "6.5 per nm², or 3/4 for each (1×1) cell of the unreconstructed face", "note": "Bonds cut: 7 Ru–Ru and 10 Ru–O. It had 2 of its 4 ligands, and took 2 from other atoms. Its own record lists a doubt.", "r²SCAN+rVV10": 9.74, "RPBE": 6.46, "rev-vdW-DF2": 8.81}, {"member": "8.7 per nm², or 1 for each (1×1) cell of the unreconstructed face", "note": "Bonds cut: 7 Ru–Ru and 10 Ru–O. It had 2 of its 4 ligands, and took 2 from other atoms. With the rest in its lowest known form it would be 8.95 eV in r²SCAN+rVV10, by a run with a doubt. Its own record lists a doubt.", "r²SCAN+rVV10": 9.53, "RPBE": 6.26, "rev-vdW-DF2": 8.58}, {"member": "13.1 per nm², or 3/2 for each (1×1) cell of the unreconstructed face", "note": "Bonds cut: 6 Ru–Ru and 8 Ru–O. It had 2 of its 4 ligands, and took 2 from other atoms. With the rest in its lowest known form it would be 5.33 eV in r²SCAN+rVV10, by a run with a doubt. Its own record lists a doubt.", "r²SCAN+rVV10": 6.67, "RPBE": 3.49, "rev-vdW-DF2": 5.84}, {"member": "17.4 per nm², or 2 for each (1×1) cell of the unreconstructed face", "note": "Bonds cut: 3 Ru–Ru and 6 Ru–O. It had 4 of its 4 ligands already. With the rest in its lowest known form it would be 3.21 eV in r²SCAN+rVV10, by a run with a doubt. Its own record lists a doubt.", "r²SCAN+rVV10": 6.14, "RPBE": 2.99, "rev-vdW-DF2": 5.28}, {"member": "26.2 per nm², or 3 for each (1×1) cell of the unreconstructed face", "note": "Bonds cut: 7 Ru–O. It had 4 of its 4 ligands already. Its own record lists a doubt.", "r²SCAN+rVV10": 6.61, "RPBE": 3.04, "rev-vdW-DF2": 5.88}], "agreement": {"margin": 0.03, "all methods": {"on_each_member's_sign": {"agree": 5, "disagree": 0}, "on_each_pair's_order": {"agree": 9, "disagree": 1}}, "RPBE against r²SCAN+rVV10": {"on_each_member's_sign": {"agree": 5, "disagree": 0}, "on_each_pair's_order": {"agree": 10, "disagree": 0}, "mean_difference": -3.29, "mean_absolute_difference_as_percent_of_the_mean_size": 42.5, "mean_absolute_difference_in_changes_between_members_as_percent_of_their_mean_size": 9.3}, "rev-vdW-DF2 against r²SCAN+rVV10": {"on_each_member's_sign": {"agree": 5, "disagree": 0}, "on_each_pair's_order": {"agree": 9, "disagree": 1}, "mean_difference": -0.86, "mean_absolute_difference_as_percent_of_the_mean_size": 11.1, "mean_absolute_difference_in_changes_between_members_as_percent_of_their_mean_size": 5.3}}}]}